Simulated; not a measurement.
{"formula": "KTaVO5", "space_group": "C2/c", "property": "relaxed structure and formation energy", "method": {"name": "r²SCAN+U (U = 1 eV on V)", "program": "dft", "known_error": "On oxides and halides with a U in our tests, it missed measured formation enthalpies by 0.03 eV per atom and volumes by 1% on average. Its competing phases and elements may have used any of our builds. Put on one zero, their energies agreed within 0.13 meV per atom in nine of ten, but about one magnetic run in fifty ended in another state."}, "notes": ["A learned potential took the relaxation's first steps, and DFT finished it. No distortion of lower symmetry was looked for, except any that an order of spins or orbitals brings, so the crystal may be unstable against one.", "The values with spin–orbit coupling rest on a further run, with no atom moved and the spins started along c. All the others leave it out.", "The hull is built from a list of measured and predicted phases of these elements, in the same method. Most of those were relaxed by a learned potential and then loosely by DFT, which in a few left the potential's cell as it was.", "The energies of the metals with a U, and of O₂, F₂ and Cl₂, each have a shift that is fitted to measured formation enthalpies.", "A label such as O1 counts that element's sites, in the structure's order.", "The formation energy is relative to bcc K, bcc Ta, V's fitted energy and O₂'s fitted energy.", "Our list of phases has no other structure of this formula, so none was compared.", "Its gap is called direct or indirect in the zone of the magnetic cell, which is twice as large as the crystal's primitive cell and folds its bands.", "In our tests on six oxides and oxyhalides of Ti or V with one d electron, the gap in r²SCAN with a U was 0.1 to 0.7 eV too narrow in three, but about 0.8 too wide in the three whose measured gaps are only 0.1 to 0.2 eV.", "r²SCAN+U can choose the wrong magnetic order, or give one to a crystal that really has none.", "A U can give moments to a compound with one d electron that really has none, as it does the metal SrVO₃, and VO₂, whose ions really pair."], "caution": "Some of these results are doubtful; see the notes after them.", "values": {"formation_energy_eV_per_atom": -2.75, "energy_above_hull_meV_per_atom": 67, "band_gap_eV": 0.87, "gap_is_direct": false, "least_direct_gap_eV": 0.92, "density_g_per_cm3": 5.18, "volume_Å3_per_atom": 14.08, "magnetic_order": "antiferromagnetic", "kind_of_order_is_decided_in_this_method": true, "net_moment_μB_per_formula_unit": 0.0, "formation_energy_with_spin_orbit_eV_per_atom": -2.748, "band_gap_with_spin_orbit_eV": 0.87, "dimensions_of_bonding": 3, "is_polar": false, "nearest_neighbours_Å": {"V–O": 1.79, "Ta–O": 1.95, "K–O": 2.56}, "neighbours": {"K": "9 O (7 at 2.56 to 2.79 and 2 at 3.56 Å) and 1 V at 3.36 Å [2 more O at 3.72 Å]", "Ta": "6 O (2 at 1.95, 2 at 2.00 and 2 at 2.02 Å) [TaO₆ octahedron, angles 87 to 93°]", "V": "4 O (2 at 1.79 and 2 at 1.80 Å) [VO₄ tetrahedron, angles 102 to 115°]", "O1": "2 Ta at 1.95 Å (148° apart) and 1 K at 2.56 Å", "O2": "1 V at 1.80 Å, 1 Ta at 2.00 Å (V–O–Ta 136°) and 2 K at 2.69 and 2.79 Å", "O3": "1 V at 1.79 Å, 1 Ta at 2.02 Å (V–O–Ta 148°) and 2 K at 2.65 and 3.56 Å"}, "shortest_distances_of_other_pairs_Å": {"Ta–V": 3.52, "K–Ta": 3.61, "Ta–Ta": 3.75}, "lowest_mixture_of_other_formulas": [{"formula": "K2Ta4O11", "space_group": "R-3c", "share_of_atoms": 0.354, "formation_energy_eV_per_atom": -3.118, "structure_is_from": "the Materials Project"}, {"formula": "K2V3O8", "space_group": "P4bm", "share_of_atoms": 0.271, "formation_energy_eV_per_atom": -2.456, "structure_is_from": "the Materials Project"}, {"formula": "KTaO3", "space_group": "Pm-3m", "share_of_atoms": 0.208, "formation_energy_eV_per_atom": -3.017, "structure_is_from": "the Materials Project"}, {"formula": "V3O5", "space_group": "P-1", "share_of_atoms": 0.167, "formation_energy_eV_per_atom": -2.519, "structure_is_from": "the Materials Project"}], "energy_above_that_mixture_meV_per_atom": 67}, "structure": {"cell": {"a": 6.99, "b": 9.425, "c": 7.494, "beta": 114.16}, "sites": [["K", "4e", 0, 0.3277, 0.25], ["Ta", "4a", 0, 0, 0], ["V", "4e", 0, 0.6841, 0.25], ["O", "4e", 0, 0.0561, 0.25], ["O", "8f", 0.0804, 0.1962, 0.6071], ["O", "8f", 0.2, 0.4343, 0.904]], "relaxed_in": "r²SCAN+U (U = 1 eV on V)", "before_relaxation": {"source": "a calculated one from the Alexandria database", "space_group": "C2/c", "cell": {"a": 7.122, "b": 9.553, "c": 7.597, "beta": 114.42}, "sites": [["K", "4e", 0, 0.3263, 0.25], ["Ta", "4a", 0, 0, 0], ["V", "4e", 0, 0.6834, 0.25], ["O", "4e", 0, 0.054, 0.25], ["O", "8f", 0.0783, 0.1958, 0.6051], ["O", "8f", 0.2021, 0.4361, 0.9022]]}}, "notes_on_the_results": {"notes": ["Through its 6 O, Ta shares corners with 2 Ta (Ta–O–Ta 148°) and 4 V. Through its 4 O, V shares corners with 4 Ta. That count leaves out K.", "Occupations of the d shells' natural orbitals, out of 1 for each spin, with U = 1 eV on V: V, majority 0.96, 0.31, 0.29, 0.28, 0.24 and minority 0.27, 0.26, 0.24, 0.21, 0.15.", "The electrons with a U may settle in several states, and this is the lowest that a search found in this cell."]}, "run_times": {"relaxation_and_ground_state": ["The learned potential PET-OMat, first guess at the structure, which DFT may not use (16 atoms): 18 s on 4 vCPUs (AMD EPYC).", "r²SCAN+U single point, 10 runs: from 16 s (16 atoms, 63 k-points, light settings) to 45 s (16 atoms, 63 k-points, spin-polarised, light settings) on 4 vCPUs (Intel Xeon), summing to 4.9 min.", "r²SCAN+U single point, 12 runs (spin-polarised): from 20 s (16 atoms, 180 k-points) to 68 s (64 atoms, 16 k-points, light settings) on 16 vCPUs, summing to 7.0 min.", "r²SCAN+U search for the lowest filling of the orbitals, 2 runs (spin-polarised, light settings): 32 s (32 atoms, 8 k-points) and 38 s (16 atoms, 18 k-points) on 4 vCPUs (Intel Xeon).", "r²SCAN+U relaxation (16 atoms, 84 k-points, spin-polarised, 7 steps): 29 s on 16 vCPUs (Intel Xeon).", "r²SCAN+U single point with band energies, 4 runs (32 atoms, spin-polarised): from 28 s (90 k-points, bands at 38 k-points) to 84 s (90 k-points, bands at 123 k-points) on 16 vCPUs, summing to 2.9 min.", "r²SCAN+U+SOC single point with band energies (32 atoms, 32 k-points, bands at 16 k-points): 95 s on 16 vCPUs (Intel Xeon).", "Together these used 3.6 vCPU-hours."]}}